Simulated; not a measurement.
{"formula": "K2Yb2BiAs", "space_group": "P4mm", "property": "Bader charges", "method": {"name": "r²SCAN+rVV10, with Bader's analysis of the density", "program": "our DFT code", "known_error": "In our tests on over 100 crystals, our DFT code's and VASP's mean charges of an element differed by 0.01 e in the median, and by about 0.3 e at most, in perchlorates, where our DFT code's match a calculation with all the electrons."}, "notes": ["A Bader charge is not an oxidation state: in a salt it's usually smaller, and in an alloy it also counts how the atoms share the space.", "Our own script averages the atoms' charges, and gives any maximum of the density on a bond between two like atoms of a non-metal or metalloid to those atoms.", "The values leave out spin–orbit coupling.", "The remaining notes are on the crystal's structure and ground state.", "r²SCAN binds trivalent Yb too weakly, by about 0.6 eV for each Yb atom beyond its usual error, and divalent YbCl₂ by 0.4, in our tests against measurement.", "r²SCAN puts ytterbium's filled 4f states too high, so the real gap may be much wider than r²SCAN's.", "With spin–orbit coupling a gap in r²SCAN+rVV10 is usually too narrow, so it needn't be nearer the real one than the gap without."], "structure": {"cell": {"a": 5.116, "c": 8.145}, "sites": [["K", "1a", 0, 0, 0], ["K", "1b", 0.5, 0.5, 0.2581], ["Yb", "2c", 0.5, 0, 0.6512], ["Bi", "1a", 0, 0, 0.4226], ["As", "1b", 0.5, 0.5, 0.8266]], "relaxed_in": "r²SCAN+rVV10", "starting_structure": "a calculated one from the Open Quantum Materials Database"}, "values": {"mean_charges_e": {"K": 0.74, "Yb": 1.24, "Bi": -1.94, "As": -2.02}, "mean_basin_volumes_Å3": {"K": 26.4, "Yb": 21.1, "Bi": 63.9, "As": 54.2}}, "ground_state": {"method": "r²SCAN+rVV10", "program": "our DFT code", "energy_above_hull_meV_per_atom": 93, "magnetic_order": "none"}, "notes_on_the_results": {"notes": ["The remaining notes are on the crystal's structure and ground state.", "Spin–orbit coupling takes the ground state's density of states at the Fermi level from 0.00 to 10.14 per eV per atom."]}, "run_times": {"this_property": ["Our DFT code, r²SCAN+rVV10 single point with Bader charges (6 atoms, 192 k-points): 54 s on 4 vCPUs (Intel Xeon)."]}}